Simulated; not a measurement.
{"formula": "Nd3Ti4O12", "space_group": "Pnma", "property": "relaxed structure and formation energy", "method": {"name": "r²SCAN+U (U = 1.4 eV on Ti)", "program": "our DFT code", "known_error": "On oxides and halides with a U in our tests, it missed measured formation enthalpies by 0.03 eV per atom and volumes by 1% on average. Its competing phases and elements may have used any of our builds. Put on one zero, their energies agreed within 0.13 meV per atom in nine of ten, but about one magnetic run in fifty ended in another state."}, "notes": ["A learned potential took the relaxation's first steps, and DFT finished it. No distortion of lower symmetry was looked for, except any that an order of spins or orbitals brings, so the crystal may be unstable against one.", "The hull is built from a list of measured and predicted phases of these elements, in the same method. Most of those were relaxed by a learned potential and then loosely by DFT, which in a few left the potential's cell as it was.", "The energies of the metals with a U, and of O₂, F₂ and Cl₂, each have a shift that is fitted to measured formation enthalpies.", "A label such as Nd1 counts that element's sites, in the structure's order.", "The formation energy is relative to double hcp Nd, Ti's fitted energy and O₂'s fitted energy.", "Nd is calculated as trivalent, with its 4f electrons held in the core, so their moment and levels are left out. Its PAW file is pslibrary's, regenerated with an added f projector that was set by agreement with VASP.", "Holding 4f in the core leaves false steps in formation energy from one lanthanide to the next. In our tests against measurement, and relative to La₂O₃, the sesquioxides in plain r²SCAN are bound too weakly by 0.4 eV for each Pr, 0.25 for Nd and 0.1 for Sm, and too strongly by up to 0.1 for Tb to Er and 0.2 for Tm. Gd's and Lu's, with 4f in the valence, are 0.15 and 0.2 too weak on that scale. The steps are smaller in alloys. The energy above the hull mostly cancels these steps. A frozen 4f shell overstates the lanthanides' contraction. In our r²SCAN tests against measured cells, insulators' volumes were typically 2% too large with Pr or Nd and 1 to 2% too small with Dy to Tm, against 0.5% too large with Y, La or Lu.", "In our tests on six oxides and oxyhalides of Ti or V with one d electron, the gap in r²SCAN with a U was 0.1 to 0.7 eV too narrow in three, but about 0.8 too wide in the three whose measured gaps are only 0.1 to 0.2 eV.", "r²SCAN+U can choose the wrong magnetic order, or give one to a crystal that really has none.", "A U can give moments to a compound with one d electron that really has none, as it does the metal SrVO₃, and VO₂, whose ions really pair."], "caution": "Some of these results are doubtful; see the notes after them.", "structure": {"cell": {"a": 22.159, "b": 7.611, "c": 5.446}, "sites": [["Nd", "4c", 0.0277, 0.25, 0.0448], ["Nd", "4c", 0.177, 0.25, 0.5784], ["Nd", "4c", 0.2984, 0.25, 0.0646], ["Ti", "8d", 0.0606, 0.5113, 0.5487], ["Ti", "8d", 0.1772, 0.5011, 0.0644], ["O", "4c", 0.0699, 0.25, 0.4715], ["O", "4c", 0.1931, 0.25, 0.1519], ["O", "4c", 0.3135, 0.25, 0.5047], ["O", "4c", 0.4377, 0.25, 0.1627], ["O", "8d", 0.0127, 0.5381, 0.2511], ["O", "8d", 0.1142, 0.0602, 0.8663], ["O", "8d", 0.1419, 0.5309, 0.381], ["O", "8d", 0.2376, 0.0382, 0.8016]], "relaxed_in": "r²SCAN+U (U = 1.4 eV on Ti)", "before_relaxation": {"source": "a calculated one from the Materials Project", "space_group": "Pnma", "cell": {"a": 22.402, "b": 7.648, "c": 5.467}, "sites": [["Nd", "4c", 0.0276, 0.25, 0.0458], ["Nd", "4c", 0.1759, 0.25, 0.5741], ["Nd", "4c", 0.297, 0.25, 0.0578], ["Ti", "8d", 0.061, 0.5116, 0.5476], ["Ti", "8d", 0.1768, 0.5012, 0.0587], ["O", "4c", 0.0698, 0.25, 0.4673], ["O", "4c", 0.1931, 0.25, 0.1509], ["O", "4c", 0.3148, 0.25, 0.4967], ["O", "4c", 0.4382, 0.25, 0.1606], ["O", "8d", 0.0124, 0.5384, 0.2523], ["O", "8d", 0.1133, 0.0615, 0.8642], ["O", "8d", 0.1418, 0.5324, 0.3788], ["O", "8d", 0.2367, 0.0404, 0.7958]]}}, "values": {"formation_energy_eV_per_atom": -3.561, "energy_above_hull_meV_per_atom": 0, "band_gap_eV": 0.78, "gap_is_direct": false, "least_direct_gap_eV": 0.86, "density_g_per_cm3": 5.9, "volume_Å3_per_atom": 12.09, "magnetic_order_without_4f_moments": "antiferromagnetic", "kind_of_order_is_decided_in_this_method": false, "net_moment_without_4f_moments_μB_per_formula_unit": 0.0, "dimensions_of_bonding": 3, "is_polar": false, "nearest_neighbours_Å": {"Ti–O": 1.83, "Nd–O": 2.35}, "neighbours": {"Nd1": "8 O at 2.45 to 2.59 Å [1 more O at 3.26 Å]", "Nd2": "9 O (8 at 2.35 to 2.55 and 1 at 3.05 Å) [1 more O at 3.14 Å]", "Nd3": "10 O (8 at 2.35 to 2.67 and 2 at 3.07 to 3.13 Å) [2 more O at 3.47 Å]", "Ti1": "6 O at 1.92 to 2.17 Å [TiO₆ octahedron, uneven bonds, angles 82 to 100°]", "Ti2": "6 O (5 at 1.83 to 2.00 and 1 at 2.30 Å) [TiO₆ octahedron, uneven bonds, angles 79 to 105°]", "O1, O2 and O7": "2 Ti at 1.91 to 2.04 Å (140 to 153° apart) and 2 Nd at 2.35 to 2.52 Å", "O3": "2 Ti at 1.93 Å (157° apart) and 3 Nd (1 at 2.42, 1 at 3.05 and 1 at 3.07 Å)", "O4": "2 Ti at 1.92 Å (142° apart) and 2 Nd at 2.55 and 3.13 Å", "O5": "2 Ti at 1.95 and 1.99 Å (88° apart) and 2 Nd at 2.45 and 2.49 Å", "O6": "2 Ti at 1.83 and 2.17 Å (146° apart) and 2 Nd at 2.55 and 2.59 Å", "O8": "2 Ti at 1.98 and 2.30 Å and 3 Nd (1 at 2.42, 1 at 2.54 and 1 at 2.67 Å)"}, "shortest_distances_of_other_pairs_Å": {"Ti–Ti": 2.74, "Nd–Ti": 3.26, "Nd–Nd": 3.77}, "lowest_mixture_of_other_formulas": [{"formula": "Nd2Ti2O7", "space_group": "P2_1", "share_of_atoms": 0.579, "formation_energy_eV_per_atom": -3.619, "structure_is_from": "the Materials Project"}, {"formula": "NdTi2O5", "space_group": "Pbam", "share_of_atoms": 0.421, "formation_energy_eV_per_atom": -3.479, "structure_is_by_analogy": true}], "energy_above_that_mixture_meV_per_atom": -1}, "notes_on_the_results": {"notes": ["Through its 8 O, Nd1 shares edges with 3 Nd and 6 Ti, and corners with 2 Nd and 4 Ti. Through its 9 O, Nd2 shares faces with 1 Nd and 2 Ti, edges with 4 Nd and 6 Ti, and a corner with 1 Nd. Through its 10 O, Nd3 shares faces with 1 Nd and 4 Ti, edges with 3 Nd and 4 Ti, and corners with 7 Nd. Through its 6 O, Ti1 shares a face with 1 Nd, edges with 4 Nd and 1 Ti, and corners with 1 Nd and 4 Ti (Ti–O–Ti 140 to 153°). Through its 6 O, Ti2 shares faces with 2 Nd, edges with 4 Nd, and corners with 1 Nd and 6 Ti (Ti–O–Ti 140 to 160°).", "Learned potentials relaxed some other structures of this formula and put them higher, and DFT didn't calculate them, so one may still be lower. The nearest is in space group Amm2, and is estimated to lie about 40 meV per atom higher.", "The relaxed crystal is itself among the listed phases, one from the Materials Project, and the Materials Project or the COD lists a sample in its space group.", "The magnetic order is undecided, since the lowest states are too close to rank with confidence.", "The gap depends on the order: in r²SCAN+U and on the same k-points, another state, with a net moment of 0.5 μB per formula unit, has a gap that is 0.09 eV narrower.", "Occupations of the d shells' natural orbitals, out of 1 for each spin, with U = 1.4 eV on Ti: Ti1, majority 0.56, 0.27, 0.25, 0.15, 0.14 and minority 0.26, 0.24, 0.14, 0.13, 0.11; Ti2, 0.29, 0.28, 0.19, 0.17, 0.16 in both spins.", "The band gap is indirect, from a point near k = (0, 0.5, 0.43) to Γ. The least direct gap lies at Γ. Here k is in the reciprocal axes of the conventional cell."]}, "run_times": {"relaxation_and_ground_state": ["The learned potential PET-OMat, first guess at the structure, which DFT may not use (76 atoms): 15 s on 4 vCPUs (AMD EPYC).", "Our DFT code, r²SCAN+U single point, 16 runs: from 12 s (76 atoms, 24 k-points, light settings) to 4.5 min (152 atoms, 12 k-points, spin-polarised, light settings) on 16 vCPUs, summing to 23 min.", "Our DFT code, r²SCAN+U search for the lowest filling of the orbitals (76 atoms, 6 k-points, spin-polarised, light settings): 1.9 min on 16 vCPUs (AMD EPYC).", "Our DFT code, r²SCAN+U relaxation (76 atoms, 24 k-points, spin-polarised, 7 steps): 3.2 min on 16 vCPUs (Intel Xeon).", "Our DFT code, r²SCAN+U single point, 21 runs (spin-polarised, light settings): from 1.9 min (76 atoms, 24 k-points) to 27 min (152 atoms, 12 k-points) on 16 vCPUs, summing to 2.5 h.", "Our DFT code, r²SCAN+U single point, 4 runs (76 atoms, spin-polarised): from 15 min to 22 min (both of those: 48 k-points) on 32 vCPUs (Intel Xeon), summing to 68 min.", "Our DFT code, r²SCAN+U single point, with its SCF unconverged (76 atoms, 24 k-points, spin-polarised, light settings): 11 min on 16 vCPUs (AMD EPYC).", "Our DFT code, r²SCAN+U single point with band energies, 2 runs (76 atoms, 48 k-points, spin-polarised): 82 s (bands at 15 k-points) and 2.3 min (bands at 54 k-points) on 16 vCPUs (AMD EPYC).", "Together these used 88 vCPU-hours."]}}